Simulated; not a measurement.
{"formula": "SrAuNpTe3", "space_group": "Cmcm", "property": "Mössbauer parameters", "of": {"nucleus": "197Au"}, "method": {"name": "r²SCAN+rVV10", "program": "dft", "known_error": "Those of linear gold(I) were 11 to 38% too small, and those of square-planar gold(III) up to 1.9 mm/s off, most of all where the measured one is near zero. These runs use the DFT code's usual PAW data, as the ground state did."}, "notes": ["The hyperfine field rests on the calculated magnetic order, leaves out its orbital and dipolar parts, which can be as large, and isn't given as a value. It has hardly been tested at this nucleus, and may be several times off.", "Spin–orbit coupling is left out, which can move the gradients at and beside Au, Np and Te. In our tests it moved some heavy elements' by next to nothing, and Bi's in Bi₂Se₃ by over half.", "The gradients are those of the magnetic state, whose order, uneven filling of the orbitals or slight distortion can give a site a gradient or an asymmetry that the structure's symmetry forbids.", "Where the asymmetry is near 1, the signs and Vzz's axis say little.", "The remaining notes are on the crystal's structure and ground state.", "A partly filled 5f shell has several states in r²SCAN, and a calculation can end in one that is up to 0.1 eV per atom above the lowest, with another gap and another ranking of the magnetic orders.", "The ground state's moments on neptunium are the spins alone, without the orbital moments that spin–orbit coupling brings. The real moments on neptunium, and their order, may be quite different, or they may vanish.", "Spin–orbit coupling, which is left out, splits the 5f bands of neptunium, and may change the band gap markedly.", "With moments on an open 5f shell, the gap in r²SCAN+rVV10 was typically one to two thirds of HSE06's in our tests, both without spin–orbit coupling, which may narrow them.", "r²SCAN+rVV10 can choose the wrong magnetic order, or give one to a crystal that really has none."], "caution": "The crystal's structure or ground state is in some doubt; see the notes after the results.", "structure": {"cell": {"a": 4.393, "b": 14.81, "c": 11.468}, "sites": [["Sr", "4c", 0, 0.2393, 0.25], ["Au", "4c", 0, 0.531, 0.25], ["Np", "4a", 0, 0, 0], ["Te", "4c", 0, 0.9109, 0.25], ["Te", "8f", 0, 0.3535, 0.561]], "relaxed_in": "r²SCAN+rVV10", "starting_structure": "a calculated one from the Alexandria database"}, "values": {"sites": {"Au": {"isomer_shift_mm_per_s": null, "quadrupole_splitting_mm_per_s": -0.83, "Vzz_1e21_V_per_m2": -6.86, "asymmetry": 0.94, "Vzz_axis": "along c", "contact_hyperfine_field_T": null}}}, "ground_state": {"method": "r²SCAN+rVV10", "program": "dft", "energy_above_hull_meV_per_atom": null, "magnetic_order": "antiferromagnetic", "kind_of_order_is_decided_in_this_method": false}, "notes_on_the_results": {"notes": ["The parameters are for atoms at rest. Velocities are for the γ ray of 77.3 keV. The splitting has the sign of eQVzz, for the ground level's tabulated quadrupole moment Q of +547 mb (Stone, IAEA, INDC(NDS)-0833, 2021).", "At Au the isomer shift comes out as −0.42 mm/s.", "At Au the calculation gives a contact hyperfine field of zero.", "By Löwdin's projections in the DFT code, Au's d orbitals hold 9.74 electrons, and dxy + dx²−y² − (dxz + dyz)/2 − dz² is +0.02, with z along the axis of Vzz. These counts move charge from anions to cations, so they compare only between sites with like neighbours, and to about 0.03 electron. A positive imbalance makes Vzz more positive, but uneven p orbitals, which aren't counted, often outweigh it.", "The isomer shift is against a source in Pt, from the density at the nucleus by a straight line that is fitted to the measured shifts of 12 sites. It misses those by nearly a fifth of their range, so the shift isn't given as a value.", "The remaining notes are on the crystal's structure and ground state.", "The magnetic order is undecided, since the lowest states are too close to rank with confidence.", "The gap depends on the order: in r²SCAN+rVV10 and on the same k-points, another state, with a net moment of 4.0 μB per formula unit, has a gap that is 0.32 eV narrower.", "We don't give the energy above the hull, which is in doubt."]}, "run_times": {"this_property": ["r²SCAN+rVV10 single point with electric field gradients, 3 runs (24 atoms, 80 k-points, spin-polarised): 1.7 to 2.9 min each on 16 vCPUs (Intel Xeon), summing to 7.0 min.", "r²SCAN+rVV10 search for the lowest filling of the orbitals with electric field gradients (24 atoms, 80 k-points, spin-polarised): 16 min on 16 vCPUs (Intel Xeon).", "r²SCAN+rVV10 single point (24 atoms, 80 k-points, spin-polarised): 24 min on 16 vCPUs (Intel Xeon).", "Together these used 13 vCPU-hours."]}}